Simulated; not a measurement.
{"formula": "Li4CuNpO6", "space_group": "C2", "property": "relaxed structure and formation energy", "method": {"name": "r²SCAN", "program": "dft", "known_error": "On compounds of Pa to Cm in our tests, with or without rVV10, it missed over 50 measured formation enthalpies by 0.07 to 0.08 eV per atom and 147 volumes by 2.2% on average."}, "notes": ["A learned potential took the relaxation's first steps, and DFT finished it. No distortion of lower symmetry was looked for, except any that an order of spins or orbitals brings, so the crystal may be unstable against one.", "The values with spin–orbit coupling rest on a further run, with no atom moved and the spins started along c. All the others leave it out. With Pa to Cm we haven't tested the coupling's effect on the formation energy against measurement, and it can differ much between functionals and between programs.", "The hull is built from a list of measured and predicted phases of these elements, in the same method. Most of those were relaxed by a learned potential and then loosely by DFT, which in a few left the potential's cell as it was.", "In our tests the cohesive energies of 22 transition metals missed by 0.4 eV per atom on average, and a compound carries its elements' errors in proportion.", "In our tests the cohesive energies of Th to Cm missed by up to 1 eV per atom.", "A label such as Li1 counts that element's sites, in the structure's order.", "The formation energy is relative to bcc Li, fcc Cu, α-Np and O₂ molecules.", "Our list of phases has no other structure of this formula, so none was compared.", "A partly filled 5f shell has several states in r²SCAN, and a calculation can end in one that is up to 0.1 eV per atom above the lowest, with another gap and another ranking of the magnetic orders.", "The moments on neptunium are the spins alone, without the orbital moment, which opposes the spin and is usually as large or larger. The real moments on neptunium, and their order, may be quite different, or they may vanish.", "Neptunium has no stable isotope, so this crystal is radioactive.", "Its gap is called direct or indirect in the zone of the magnetic cell, which is twice as large as the crystal's primitive cell and folds its bands. r²SCAN puts the filled 5f levels of neptunium too high and the empty ones too low, so the real gap may be much wider than r²SCAN's, as it was by 1.5 to 2 eV in our tests of three dioxides.", "r²SCAN can choose the wrong magnetic order, or give one to a crystal that really has none."], "values": {"formation_energy_eV_per_atom": -2.267, "energy_above_hull_meV_per_atom": 50, "cohesive_energy_eV_per_atom": 4.9, "band_gap_eV": 0.88, "gap_is_direct": true, "least_direct_gap_eV": 0.88, "density_g_per_cm3": 6.05, "volume_Å3_per_atom": 9.7, "magnetic_order": "antiferromagnetic", "kind_of_order_is_decided_in_this_method": true, "net_moment_μB_per_formula_unit": 0.0, "formation_energy_with_spin_orbit_eV_per_atom": -2.291, "band_gap_with_spin_orbit_eV": 0.86, "dimensions_of_bonding": 3, "is_polar": true, "nearest_neighbours_Å": {"Cu–O": 1.96, "Np–O": 1.98, "Li–O": 2.05}, "neighbours": {"Li1, Li3 and Li4": "6 O at 2.05 to 2.32 Å [LiO₆ octahedron, uneven bonds, angles 82 to 98°]", "Li2": "6 O (2 at 2.05, 2 at 2.16 and 2 at 2.39 Å) [LiO₆ octahedron, uneven bonds, angles 80 to 100°]", "Cu": "6 O (2 at 1.96, 2 at 2.17 and 2 at 2.22 Å) [CuO₆ octahedron, uneven bonds, angles 85 to 93°]", "Np": "6 O (2 at 1.98, 2 at 2.10 and 2 at 2.14 Å) [NpO₆ octahedron]", "O1": "1 Np at 1.98 Å, 4 Li at 2.11 to 2.39 Å and 1 Cu at 2.22 Å", "O2": "1 Cu at 1.96 Å, 4 Li at 2.10 to 2.19 Å and 1 Np at 2.14 Å", "O3": "4 Li (2 at 2.05, 1 at 2.06 and 1 at 2.14 Å), 1 Np at 2.10 Å and 1 Cu at 2.17 Å"}, "shortest_distances_of_other_pairs_Å": {"Li–Li": 2.77, "Li–Cu": 2.87, "Li–Np": 3.0, "Cu–Np": 3.02}, "lowest_mixture_of_other_formulas": [{"formula": "Li4NpO5", "space_group": "I4/m", "share_of_atoms": 0.833, "formation_energy_eV_per_atom": -2.626, "structure_is_from": "the Materials Project"}, {"formula": "CuO", "space_group": "C2/c", "share_of_atoms": 0.167, "formation_energy_eV_per_atom": -0.771, "structure_is_from": "the Materials Project"}], "energy_above_that_mixture_meV_per_atom": 50}, "structure": {"cell": {"a": 5.121, "b": 9.269, "c": 5.107, "beta": 106.14}, "sites": [["Li", "2a", 0, 0, 0], ["Li", "2a", 0, 0.3004, 0], ["Li", "2a", 0, 0.6859, 0], ["Li", "2b", 0, 0.1691, 0.5], ["Cu", "2b", 0, 0.8262, 0.5], ["Np", "2b", 0, 0.5003, 0.5], ["O", "4c", 0.2411, 0.4983, 0.258], ["O", "4c", 0.2451, 0.8358, 0.2672], ["O", "4c", 0.2549, 0.158, 0.2543]], "relaxed_in": "r²SCAN", "before_relaxation": {"source": "a calculated one from the Open Quantum Materials Database", "space_group": "C2", "cell": {"a": 5.133, "b": 9.168, "c": 5.115, "beta": 107.09}, "sites": [["Li", "2a", 0, 0, 0], ["Li", "2a", 0, 0.3075, 0], ["Li", "2a", 0, 0.682, 0], ["Li", "2b", 0, 0.1675, 0.5], ["Cu", "2b", 0, 0.8266, 0.5], ["Np", "2b", 0, 0.5, 0.5], ["O", "4c", 0.2376, 0.4981, 0.2519], ["O", "4c", 0.2401, 0.8342, 0.2637], ["O", "4c", 0.2487, 0.1595, 0.2514]]}}, "notes_on_the_results": {"notes": ["Through their 6 O, Li1 to Li3 each share edges with 8 Li, 2 Cu and 2 Np, and corners with 2 Li (Li–O–Li 170 to 175°), 2 Cu and 2 Np. Through its 6 O, Li4 shares edges with 6 Li, 3 Cu and 3 Np, and corners with 6 Li (Li–O–Li 170 to 175°). Through its 6 O, Cu shares edges with 9 Li and 3 Np, and corners with 6 Li. Through its 6 O, Np shares edges with 9 Li and 3 Cu, and corners with 6 Li."]}, "run_times": {"relaxation_and_ground_state": ["The learned potential PET-OMat, first guess at the structure, which DFT may not use (12 atoms): 8 s on 4 vCPUs (AMD EPYC).", "r²SCAN single point, 6 runs (12 atoms): from 20 s (96 k-points, light settings) to 47 s (128 k-points, spin-polarised, light settings) on 4 vCPUs (Intel Xeon), summing to 4.0 min.", "r²SCAN single point, 25 runs (spin-polarised): from 11 s (24 atoms, 48 k-points, light settings) to 1.7 min (24 atoms, 160 k-points) on 16 vCPUs, summing to 14 min.", "r²SCAN relaxation (12 atoms, 192 k-points, spin-polarised, 10 steps): 2.8 min on 16 vCPUs (Intel Xeon).", "r²SCAN single point with band energies, 3 runs (24 atoms, spin-polarised): from 37 s (48 k-points, bands at 12 k-points) to 2.2 min (160 k-points, bands at 180 k-points) on 16 vCPUs (Intel Xeon), summing to 4.3 min.", "r²SCAN+SOC single point with band energies (24 atoms, 48 k-points, bands at 12 k-points): 2.4 min on 16 vCPUs (Intel Xeon).", "Together these used 6.6 vCPU-hours."]}}